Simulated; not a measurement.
{"formula": "Sr2LaN2", "space_group": "R-3m", "property": "optical response and colour of a metal", "method": {"name": "r²SCAN+rVV10", "program": "dft", "known_error": "In our tests on 21 metals, its reflectance near 633 nm missed the measured one by 4 percentage points in the median, but by 19 to 28 in copper, TiN and AuAl₂, and in an earlier test by 38 in VN."}, "notes": ["The spectrum is that of independent particles, without local fields or spin–orbit coupling. The free electrons' damping isn't calculated, but taken as 0.1 eV. The transitions between bands are smeared by 0.1 eV, and their lifetimes, which would smooth peaks and dips, are left out.", "A reflectance is a flat surface's at normal incidence, and the colour is that of its mirror reflection in daylight. They and ε are means over polarisations. The film is free-standing and has that mean ε, and the sunlight is AM1.5G. The sphere is far smaller than the wavelength, and a value for a range is a mean over photon energy.", "Local fields would change ε most for light polarised perpendicular to its layers. r²SCAN+rVV10 misplaces the f levels of La, so the transitions from or to them are unreliable.", "The lowest plasmon is taken as the first energy at which ε₁ rises through zero with an ε₂ under 2, or under 5 if that zero is sharp. The strongest peak of energy loss can lie far higher."], "values": {"unscreened_plasma_energy_of_free_electrons_eV": 2.15, "least_unscreened_plasma_energy_over_polarisations_eV": 0.34, "polarisation_of_plasmon_and_onset": "across c", "lowest_plasmon_eV": 0.95, "interband_onset_eV": 1.19, "width_of_clear_window_above_plasmon_eV": 0.24, "reflectance_percent": {"450 nm": 25, "550 nm": 24, "633 nm": 24, "650 nm": 24}, "permittivity_at_633_nm": {"ε1": 6.1, "ε2": 4.7}, "interband_ε2": {"0.5 eV": 0.0, "0.75 eV": 0.08, "1 eV": 0.51, "1.25 eV": 1.6, "1.5 eV": 3.3, "2 eV": 4.6, "3 eV": 5.2, "5 eV": 3.8}, "colour_CIELAB": {"L*": 56, "a*": -2, "b*": -1, "C*": 2}, "sunlight_absorbed_by_an_opaque_piece_percent": 74, "daylight_through_a_10_nm_film_percent": 60, "width_of_hyperbolic_range_eV": 0.58, "absorption_of_a_small_sphere_in_water_um2_per_um3": {"400 to 700 nm": 13, "700 to 1350 nm": 4.4}, "mean_interband_ε2_from_800_to_2500_nm": 1.0}, "structure": {"cell": {"a": 3.778, "c": 30.06}, "sites": [["Sr", "6c", 0, 0, 0.2372], ["La", "3a", 0, 0, 0], ["N", "6c", 0, 0, 0.3835]], "relaxed_in": "r²SCAN+rVV10", "starting_structure": "a calculated one from the Alexandria database"}, "ground_state": {"method": "r²SCAN+rVV10", "program": "dft", "energy_above_hull_meV_per_atom": 12, "magnetic_order": "none"}, "notes_on_the_results": {"notes": ["The free electrons' plasma energy is 2.15 eV (2.6 across c and 0.3 along c). The plasmon is given for light polarised across c, where the crystal conducts best. With the transitions between bands, the lowest plasmon lies at 0.95 eV, where that polarisation's ε₁ rises through zero and ε₂, with the free electrons' part, is 1.1. By axis, the lowest plasmons are: 0.95 eV across c and none under 8 eV (a zero at 3.71 eV is too damped) along c.", "Up to 8 eV, the mean ε₂ of the transitions between bands has local peaks of 5.7 at 2.8 eV and 3.8 at 5.1 eV. For light polarised across c, the ε₂ of the transitions between bands first reaches 1 at 1.19 eV. It stays under 1 from the plasmon up to 1.19 eV, which is a clear window of 0.24 eV.", "At 633 nm, by axis, ε is 4.6 + 3.8i across c and 9.0 + 6.3i along c. Depending on the polarisation, it reflects 21% across c and 31% along c, a contrast of 10 points.", "Between 0.5 and 5 eV, a small sphere of it in water absorbs with its most prominent peak at 0.80 eV, where its cross-section for each volume is 38 μm² per μm³ and ε is −3.3 + 1.5i for the polarisation that absorbs most. The sphere's plasmon needs ε₁ near −3.5 and a small ε₂.", "From 0.3 eV, the lowest energy that is looked at, to 0.88 eV the crystal is hyperbolic: ε₁ is negative for one polarisation and positive for another, and in both larger in size than ε₂. The loss matters least at 0.56 eV, where ε is −14 + 3.8i across c and 8.1 + 0.06i along c. Its upper end is set by the negative ε₁, and just beyond it ε is −1.1 + 1.2i across c."]}, "run_times": {"this_property": ["r²SCAN+rVV10 single point with independent-particle optics (5 atoms, 578 k-points, 289-point k-mesh for the optics, 78 bands, k·p interpolation between the k-points): 28 s on 4 vCPUs (AMD EPYC)."]}}